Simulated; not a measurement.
{"formula": "BaSrPt", "space_group": "C2/m", "property": "relaxed structure and formation energy", "method": {"name": "r²SCAN+rVV10", "program": "our DFT code", "known_error": "On layered crystals in our tests, it missed measured formation enthalpies by 0.08 eV per atom and volumes by 1.9% on average. Its competing phases and elements may have used any of our builds. Put on one zero, their energies agreed within 0.13 meV per atom in nine of ten, but about one magnetic run in fifty ended in another state."}, "notes": ["A learned potential took the relaxation's first steps, and DFT finished it. No distortion of lower symmetry was looked for, except any that an order of spins or orbitals brings, so the crystal may be unstable against one.", "The values with spin–orbit coupling rest on a further run, with no atom moved. All the others leave it out. In our tests on six compounds, our DFT code and VASP differed by 0.01 eV per atom on average in the coupling's effect on the formation energy.", "The hull is built from a list of measured and predicted phases of these elements, in the same method. Most of those were relaxed by a learned potential and then loosely by DFT, which in a few left the potential's cell as it was.", "In our tests the cohesive energies of 22 transition metals missed by 0.4 eV per atom on average, and a compound carries its elements' errors in proportion.", "The states at the Fermi level are averaged over about 0.1 eV.", "The formation energy is relative to bcc Ba, fcc Sr (ferromagnetic in r²SCAN+rVV10, unlike the real metal; the moments lower that metal by about 8 meV per Sr atom) and fcc Pt."], "caution": "Some of these results are doubtful; see the notes after them.", "values": {"formation_energy_eV_per_atom": -0.64, "energy_above_hull_meV_per_atom": 32, "cohesive_energy_eV_per_atom": 4.07, "band_gap_eV": 0.0, "states_at_fermi_level_per_eV_per_atom": 0.37, "unenhanced_sommerfeld_coefficient_mJ_per_K2_per_mol_of_atoms": 0.88, "density_g_per_cm3": 5.63, "volume_Å3_per_atom": 41.33, "magnetic_order": "none", "formation_energy_with_spin_orbit_eV_per_atom": -0.587, "band_gap_with_spin_orbit_eV": 0.0, "states_at_fermi_level_with_spin_orbit_per_eV_per_atom": 0.38, "dimensions_of_bonding": 2, "is_polar": false, "nearest_neighbours_Å": {"Sr–Pt": 3.01, "Ba–Pt": 3.08}, "neighbours": {"Ba": "3 Pt (1 at 3.08 and 2 at 3.09 Å)", "Sr": "3 Pt at 3.01 Å", "Pt": "3 Sr at 3.01 Å and 3 Ba (1 at 3.08 and 2 at 3.09 Å)"}, "lowest_mixture_of_other_formulas": [{"formula": "Ba2Pt", "space_group": "R-3m", "share_of_atoms": 0.5, "formation_energy_eV_per_atom": -0.668, "structure_is_from": "Alexandria"}, {"formula": "Sr7Pt3", "space_group": "Pnma", "share_of_atoms": 0.333, "formation_energy_eV_per_atom": -0.628, "structure_is_from": "the Materials Project"}, {"formula": "Sr3Pt2", "space_group": "R-3", "share_of_atoms": 0.167, "formation_energy_eV_per_atom": -0.769, "structure_is_from": "the Materials Project"}], "energy_above_that_mixture_meV_per_atom": 32}, "structure": {"cell": {"a": 16.457, "b": 4.435, "c": 7.704, "beta": 118.11}, "sites": [["Ba", "4i", 0.1324, 0, 0.3009], ["Sr", "4i", 0.3596, 0, 0.1946], ["Pt", "4i", 0.2504, 0, 0.7521]], "relaxed_in": "r²SCAN+rVV10", "before_relaxation": {"source": "a calculated one from the Alexandria database", "space_group": "C2/m", "cell": {"a": 16.341, "b": 4.532, "c": 7.834, "beta": 117.83}, "sites": [["Ba", "4i", 0.1308, 0, 0.3026], ["Sr", "4i", 0.3586, 0, 0.1911], ["Pt", "4i", 0.2502, 0, 0.7534]]}}, "notes_on_the_results": {"notes": ["The strongest bonds, judged by their lengths, form layers, and the shortest contact between those is Ba–Ba at 4.63 Å.", "Learned potentials relaxed some other structures of this formula and put them higher, and DFT didn't calculate them, so one may still be lower. The nearest is in space group Pnma, and is estimated to lie about 25 meV per atom higher.", "The relaxed crystal is itself among the listed phases, one from Alexandria.", "No lower state came from starting with parallel spins."]}, "run_times": {"relaxation_and_ground_state": ["The learned potential PET-MAD, first guess at the structure, which DFT may not use (6 atoms): 19 s on 4 vCPUs (AMD EPYC).", "Our DFT code, r²SCAN+rVV10 single point, 2 runs (6 atoms): 8 s (135 k-points, light settings) and 18 s (45 k-points, spin-polarised) on 4 vCPUs (AMD EPYC).", "Our DFT code, r²SCAN+rVV10 single point, 2 runs (6 atoms, 135 k-points, spin-polarised, light settings): 10 to 11 s each on 16 vCPUs.", "Our DFT code, r²SCAN+rVV10 relaxation, 2 runs (6 atoms): 12 s (160 k-points, 5 steps) and 20 s (384 k-points, 4 steps) on 16 vCPUs (AMD EPYC).", "Our DFT code, r²SCAN+rVV10 single point with band energies (6 atoms, 200 k-points, bands at 241 k-points): 10 s on 16 vCPUs (AMD EPYC).", "Our DFT code, r²SCAN+rVV10 single point with density of states (6 atoms, 80 k-points, 640-point k-mesh for the density of states): 11 s on 16 vCPUs (AMD EPYC).", "Our DFT code, r²SCAN+rVV10+SOC single point with density of states (6 atoms, 80 k-points, 640-point k-mesh for the density of states): 27 s on 16 vCPUs (AMD EPYC).", "Together these used 30 vCPU-minutes."]}}